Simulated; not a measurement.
{"formula": "SrLa5Sn3", "space_group": "P6_3/mcm", "property": "a calculation that gave no result", "of": {"calculation": "magnetocrystalline anisotropy", "settings": {"functional": "r2SCAN", "self-consistent": false}}, "method": {"name": "magnetocrystalline anisotropy, for the crystal as relaxed in r²SCAN", "program": "dft"}, "notes": ["The remaining notes are on the crystal's structure and ground state.", "r²SCAN can give a metal moments that are too large, or that the real one lacks, and can choose the wrong order."], "structure": {"cell": {"a": 9.868, "c": 7.027}, "sites": [["Sr", "2b", 0, 0, 0], ["La", "4d", "1/3", "2/3", 0], ["La", "6g", 0.3391, 0, 0.25], ["Sn", "6g", 0.6695, 0, 0.25]], "relaxed_in": "r²SCAN", "starting_structure": "a calculated one from the Alexandria database"}, "ground_state": {"method": "r²SCAN", "program": "dft", "energy_above_hull_meV_per_atom": 25, "magnetic_order": "ferromagnetic"}, "notes_on_the_results": {"notes": ["The anisotropy is not settled, since the spins' response to spin–orbit coupling could not be solved."]}, "run_times": {"this_calculation": ["r²SCAN single point with force-theorem magnetic anisotropy, stopped by an error (18 atoms, 96 k-points, spin-polarised): 1.8 min on 16 vCPUs (AMD EPYC)."]}}